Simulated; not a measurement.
{"formula": "Rb2Pa2NpSe6", "space_group": "C2/m", "property": "Bader charges", "method": {"name": "r²SCAN+rVV10, with Bader's analysis of the density", "program": "our DFT code", "known_error": "In our tests on over 100 crystals, our DFT code's and VASP's mean charges of an element differed by 0.01 e in the median, and by about 0.3 e at most, in perchlorates, where our DFT code's match a calculation with all the electrons."}, "notes": ["A Bader charge is not an oxidation state: in a salt it's usually smaller, and in an alloy it also counts how the atoms share the space.", "Our own script averages the atoms' charges, and gives any maximum of the density on a bond between two like atoms of a non-metal or metalloid to those atoms.", "The values leave out spin–orbit coupling.", "The remaining notes are on the crystal's structure and ground state.", "Few compounds of Pa have been made, so a missing competing phase is likelier than usual.", "A partly filled 5f shell has several states in r²SCAN, and a calculation can end in one that is up to 0.1 eV per atom above the lowest, with another gap and another ranking of the magnetic orders.", "The ground state's moments on protactinium and neptunium are the spins alone, without the orbital moments that spin–orbit coupling brings. The real moments on protactinium and neptunium, and their order, may be quite different, or they may vanish.", "r²SCAN puts the filled 5f levels of protactinium and neptunium too high and the empty ones too low, so the real gap may be much wider than r²SCAN's.", "The ground state's band edges weren't searched for again with spin–orbit coupling, so its gap with that may be too wide. The ground state's two gaps alone don't show whether spin–orbit coupling has inverted the bands.", "With spin–orbit coupling a gap in r²SCAN+rVV10 is usually too narrow, unless the bands are inverted, so it needn't be nearer the real one than the gap without.", "r²SCAN+rVV10 can choose the wrong magnetic order, or give one to a crystal that really has none."], "caution": "The crystal's structure or ground state is in some doubt; see the notes after the results.", "values": {"mean_charges_e": {"Rb": 0.81, "Pa": 2.0, "Np": 1.8, "Se": -1.24}, "mean_basin_volumes_Å3": {"Rb": 29.5, "Pa": 22.5, "Np": 22.4, "Se": 38.8}}, "structure": {"cell": {"a": 7.38, "b": 12.67, "c": 8.395, "beta": 106.46}, "sites": [["Rb", "4g", 0, 0.1672, 0], ["Pa", "4h", 0, 0.3383, 0.5], ["Np", "2c", 0, 0, 0.5], ["Se", "4i", 0.2676, 0, 0.2978], ["Se", "8j", 0.2319, 0.1705, 0.6956]], "relaxed_in": "r²SCAN+rVV10", "starting_structure": "a calculated one from the Alexandria database"}, "ground_state": {"method": "r²SCAN+rVV10", "program": "our DFT code", "energy_above_hull_meV_per_atom": 42, "magnetic_order": "antiferromagnetic", "kind_of_order_is_decided_in_this_method": false}, "notes_on_the_results": {"notes": ["The basins leave out 5% of the cell, where the density is under 0.001 electrons per bohr³.", "The remaining notes are on the crystal's structure and ground state.", "The magnetic order is undecided, since the lowest states are too close to rank with confidence.", "The gap depends on the order: in r²SCAN+rVV10 and on the same k-points, another state, with a net moment of 1.0 μB per formula unit, has a gap that is 0.09 eV narrower."]}, "run_times": {"this_property": ["Our DFT code, r²SCAN+rVV10 single point with Bader charges (22 atoms, 50 k-points, spin-polarised): 6.5 min on 16 vCPUs (Intel Xeon)."]}}